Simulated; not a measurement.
{"formula": "Ni3Bi2Se2", "space_group": "R-3m", "property": "Bader charges", "method": {"name": "r²SCAN, with Bader's analysis of the density", "program": "our DFT code", "known_error": "In our tests on over 100 crystals, our DFT code's and VASP's mean charges of an element differed by 0.01 e in the median, and by about 0.3 e at most, in perchlorates, where our DFT code's match a calculation with all the electrons."}, "notes": ["Sites are numbered by element in the order of the structure's list, and are given only where an element's atoms differ by 0.05 e or more.", "A Bader charge is not an oxidation state: in a salt it's usually smaller, and in an alloy it also counts how the atoms share the space.", "Our own script averages the atoms' charges, and gives any maximum of the density on a bond between two like atoms of a non-metal or metalloid to those atoms.", "Electrons between the atoms, as in an electride, count as an atom's unless the density has a maximum there.", "The values leave out spin–orbit coupling."], "caution": "The crystal's structure or ground state is in some doubt; see the notes after the results.", "values": {"mean_charges_e": {"Ni": 0.07, "Bi": 0.49, "Se": -0.6}, "charges_of_unlike_sites_e": {"Bi1": 0.43, "Bi2": 0.55}, "mean_basin_volumes_Å3": {"Ni": 13.0, "Bi": 24.6, "Se": 22.5}}, "structure": {"cell": {"a": 5.815, "c": 13.631}, "sites": [["Ni", "9d", 0.5, 0, 0.5], ["Bi", "3a", 0, 0, 0], ["Bi", "3b", 0, 0, 0.5], ["Se", "6c", 0, 0, 0.2794]], "relaxed_in": "r²SCAN", "starting_structure": "a calculated one from the Alexandria database"}, "ground_state": {"method": "r²SCAN", "program": "our DFT code", "energy_above_hull_meV_per_atom": 80, "magnetic_order": "none"}, "notes_on_the_results": {"notes": ["The remaining notes are on the crystal's structure and ground state.", "The crystal lies 80 meV per atom above another structure of this formula, a measured one (COD 1524228) in space group C2/m.", "Spin–orbit coupling takes the ground state's density of states at the Fermi level from 0.44 to 0.54 per eV per atom."]}, "run_times": {"this_property": ["Our DFT code, r²SCAN single point with Bader charges (7 atoms, 9×9×9 k-mesh): 30 s on 4 vCPUs (Intel Xeon)."]}}